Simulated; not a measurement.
{"title": "Selective deposition: MoOCl₄ [tetrachlorooxomolybdenum] on a layer of the inhibitor SiMe₂(NMe₂)₂ [bis(dimethylamino)dimethylsilane] on bare Mo(110)", "layer": {"each_molecule_binds_by": "SiMe₂(NMe₂)₂ → SiC₆H₁₇N₂* + ½ H₂", "molecules_in_the_full_cell": 3, "molecules_per_nm2": 2.0, "note": "The layer is taken as given here, whether or not it would form and last at a process's temperature."}, "notation": "A star marks what is bound to the surface, and an inhibitor's group is written as its formula in square brackets.", "series": [{"series": "Selective deposition: MoOCl₄ [tetrachlorooxomolybdenum] on a layer of SiMe₂(NMe₂)₂ [bis(dimethylamino)dimethylsilane] on each surface", "what_changes": "the surface"}, {"series": "Selective deposition: each precursor on a layer of SiMe₂(NMe₂)₂ [bis(dimethylamino)dimethylsilane] on bare Mo(110)", "what_changes": "the precursor"}, {"series": "Selective deposition: MoOCl₄ [tetrachlorooxomolybdenum] on a layer of each inhibitor on bare Mo(110)", "what_changes": "the inhibitor"}], "method": {"slab": "The slab was cut from the bulk crystal, with 4 atomic layers. The lowest 2 are held at the bulk's places. Its pattern was then repeated in a wider cell. Learned potentials proposed the layer's packing. For this record DFT relaxed all but the 44 held atoms of the slab's 166 (Mo₈₈Si₃C₁₈H₅₁N₆), in a periodic cell of 12.96 by 13.34 Å at 117° (1.54 nm²) that is 27.5 Å high. Those atoms and that height are the full layer's.", "dft": "Plane-wave PAW DFT, with a cutoff of 540 eV (around which the plane waves fade out), a 2×2 mesh of k-points shifted from Γ by 0.5 and 0.5 of a step, Gaussian smearing of 0.2 eV and a dipole correction. Each gas is one molecule in a box, at the same cutoff. Structures were converged on r²SCAN+rVV10's own forces, to 0.05 eV/Å, or at worst 0.1, unless a doubt says otherwise, by our optimiser, in which a learned potential only chooses the next point. Each energy is then a single point with a search for lower electronic states, magnetic ones included. The values in optB88-vdW and rev-vdW-DF2 are such single points on r²SCAN+rVV10's structures, and not those methods' own minima or saddles.", "search": "The structures were proposed by the potential PET-MAD (PET-MAD-S 1.6, learned from r²SCAN without spin), with D3(BJ) added. For binding, the whole precursor was dropped on the layer from up to 32 starts, and the lowest were briefly annealed with the layer. A reaction's own start counts as bound too, unless the potential's way in to it has a hump that would hinder it. A lower start behind such a hump is noted, or listed as a reaction if it binds by over 1.8 eV. Each search's energies count from the lowest, in DFT, of a few forms of the layer alone, among them any lower one that it had itself made. These reactions were searched, unless a note says otherwise: the sort that is fastest on the clean face and up to two others, at the roomiest places that the layer leaves, and the likeliest of a few sorts of attack on the inhibitor. For each, the precursor was lowered into the layer from up to 32 starts, held with its bonds half made, and annealed. The lowest structures were climbed to saddles, or scanned along those bonds. Where the top was low, the precursor was also drawn back out by stages, to look for a higher point on its way in. DFT then converged the best path's top and its products, but didn't follow the path between them. A saddle has a negative curvature in DFT along the reacting bonds, and may have soft unstable motions besides. Where none was reached, the top is a structure that springs held, without the springs' energy, which can lie above or below the true saddle. Where the way in has a top too, the values are for the one whose free energy at 500 K is estimated to be higher, and each rate takes whichever is higher by its own method and temperature. A second learned potential also annealed some of the best structures, and its structure is used where DFT found that clearly lower. A lower pose or path, or another reaction altogether, may exist.", "states": "All of these are r²SCAN+rVV10's, unless a key names another method. An atom's number is its place in the cell, and a bonded neighbour is any atom within about 1.3 times the sum of the covalent radii, which at a saddle can be a mere contact. Energies count from the surface before the step, with any arriving gas far away. Atoms' moments are Hirshfeld's. The dipole is the whole cell's, and is positive where its positive end is on top. The room above a site is the mean distance to the inhibitors' nearest heavy atom from points 1.5, 3 and 4.5 Å above it, each counted up to 6 Å. Positions are those of the precursor and the atoms that hold it, with the vacuum along +z.", "rates": "Rates are by transition-state theory, from each named method's energies on r²SCAN+rVV10's structures, with a value for each temperature. The spread is the range of the methods' logarithms. rev-vdW-DF2 and optB88-vdW are close kin, so their agreement shows little. Gases are ideal, with their translation, rigid rotation, symmetry number and spin. Vibrations from the clean face are r²SCAN+rVV10's harmonic ones for the same sort of state without the inhibitor, so they leave out any entropy that crowding takes. Estimated vibrations come from a rule of ours, which turns a gas's rigid motions into soft vibrations and is fitted to calculated ones, so their prefactors are only typical ones. On 919 calculated states, most of them outside that fit, it misses the free energy's thermal part by 12% on average (about 13-fold in a rate at 280 °C), and by far more with bulky ligands, so it's shifted to match a like calculated state where there is one. Every site is taken to cover 0.2 nm², to match the calculated one, to ignore its neighbours and to trap each molecule that strikes it while it's empty. Desorption follows from that by detailed balance. “At once” marks a constant over kT/h, about 10¹³ s⁻¹, where this theory fails and no spread is given. A reaction's rate is how fast an unreacted site is converted for good, if that were its only reaction. A product can fall back until its by-product leaves, or until a further step uses it up, which is assumed to take a second. Only the time that a site spends unreacted is counted, so a rate can exceed that step's. A reaction with no barrier, whose product lies below the bound molecule, is taken straight from the gas, with no wait as that molecule, so its rate is an upper limit. The rate includes the wait for a molecule, so it can't exceed the collisions, and methods that all reach that limit may still differ on the barrier. Tunnelling, other conformers and a weakly bound molecule's free gliding are left out, so the spread isn't the whole error. These are single steps on an ideal face, and not rates of growth."}, "known_errors": ["This method's transition states missed our check against measurements: r²SCAN+rVV10 put 18 of 19, mostly of small molecules on silicon and metals, lower against the gas than experiments do, and was off by 0.38 eV on average (76% of their mean size, or 3.7 decades in a rate at 250 °C), and rev-vdW-DF2 by 0.30 eV (59%). A second check judged r²SCAN+rVV10's mean errors by pass marks that we fixed beforehand. Its measurements are mostly of small molecules, and its desorptions mostly of weakly bound ones, near 200 K. The 55 free-energy barriers to desorption from metals were 22% off, mostly too high, which passes, but is no better than guessing one value for all (rev-vdW-DF2 was 30% off, mostly too low, and misses). Without Au and Ag r²SCAN+rVV10's error is 32%, which would miss. The 31 on bare oxides and graphite were 18% off, which passes (rev-vdW-DF2 was 29% off, and misses). The 20 prefactors of desorption were 1.5 decades off, mostly too high, which only just passes, but is no better than guessing one value for all. The 16 free-energy barriers to a first reaction on metals were 26% off, mostly too low, which misses (rev-vdW-DF2 was 26% off, mostly too low, and misses). The 14 free-energy barriers to a layer's decomposition on metals were 51% off, mostly too high, which misses, and is no better than guessing one value for all (rev-vdW-DF2 was 50% off, and misses). The worst was four times too high, in a perfect layer that left its fragments no free site, and 3 more layers gave no value. The 10 chances that a precursor reacts at a collision were 4.2 decades off, too high in 8, which misses, and is no better than guessing one value for all (rev-vdW-DF2 was 4.0 decades off, too high in 8, and misses). About half of those references are our estimates from the dose that saturates a face, whereas the calculation is for its best site. The 12 chances that H₂ or CH₄ reacts at a collision with a metal were 1.6 decades off, too high in 12, which passes (rev-vdW-DF2 was 1.0 decades off, too high in 10, and passes). The 43 full layers' densities were 27% off, which misses. On metals the outcome was right for 42 of 43 molecules that react on heating, and 18 of 27 that leave whole, which misses. Another 5 of its slowest cases hadn't ended. No rate was checked for a precursor of Mo, Ru or Hf, on a native oxide, or for any precursor on a layer.", "The layer is one packing in a small periodic cell, on an ideal slab, and a missing molecule repeats in every cell. A real layer has a range of gaps, and boundaries and dirt, and can spread aside to make room. A co-reactant can also change it, as by hydrolysing a silane's remaining ligands. So these numbers don't say whether a real film grows. No barrier in a layer has been checked against a measurement.", "Forty cases on layers were searched again, from another seed and with twice the effort. In r²SCAN+rVV10, 76 bound states moved by 0.06 eV on average (5% of the binding), and three were lower by 0.2 to 0.9 eV. 126 reactions' tops moved by 0.15 eV (13% of their mean distance from the gas's level): 12 were lower by 0.2 to 1.3 eV, and 14 higher by 0.2 to 1.0. So the fastest rate at 250 °C moved over a hundredfold on 17 of 75 faces. Both searches share their potentials and their rules for sites, and can miss the same path.", "Outside the rates, energies are electronic ones, extrapolated to no smearing, with no zero-point, thermal or entropy terms and no spin–orbit coupling. They hold for this slab and coverage, and the slab's size wasn't varied for this case.", "These are calculated steps on ideal slabs, and no forecast of whether or where a film grows, even where the methods agree. A rule that we built on such steps called 22 of 50 published cases of selective deposition rightly (44%), where always saying “no selectivity” gets 25."], "on_the_full_layer": {"the_layer_alone": {"room_above_the_roomiest_site_Å": 2.1, "work_function_eV": 2.4, "dipole_e_Å": 2.09}, "binding": {"doubts": ["Some of these results are doubtful; see the notes after them."], "value": {"quantity": "adsorption energy of the whole precursor, which is negative where it binds", "eV": {"r²SCAN+rVV10": -3.01, "optB88-vdW": -2.8, "rev-vdW-DF2": -2.53}, "agreement": "The slab's 3 methods with dispersion agree on the sign, and span 0.48 eV, or 16% of r²SCAN+rVV10's value."}, "held_by": "the charge that it has traded with the surface, with no bond or hydrogen bond, going by distances", "shortest_distances_Å": {"its Cl to an inhibitor's H": 2.64}, "height_of_its_Mo_above_the_undisturbed_layer's_highest_heavy_atom_Å": 0.9, "bader_charge_of_the_bound_molecule_e": -0.92, "notes_on_the_results": {"doubts": ["The bound precursor is partly or wholly an ion, with no bond to the face or the layer. Such ions repel, so this binding holds only for about one to a cell, and doesn't show that they would fill the sites. No hybrid checked that transfer of charge, which semilocal functionals tend to overstate."]}}, "reactions": [{"sort": "scission of its Mo–Cl bond", "equation": "MoOCl₄ → MoOCl₃* + Cl*", "outcome": "No barrier to the change of bonds was calculated, since in the learned potential this path's top lay over 0.4 eV under the gas, and the precursor didn't stay whole at its start.", "doubts": ["Some of these results are doubtful; see the notes after them."], "values": [{"quantity": "reaction energy with all the products on the surface, from the layer and the gas apart", "eV": {"r²SCAN+rVV10": -3.39, "optB88-vdW": -3.11, "rev-vdW-DF2": -2.84}, "agreement": "The slab's 3 methods with dispersion agree on the sign, and span 0.55 eV, or 16% of r²SCAN+rVV10's value."}], "states": [{"state": "the products on the surface", "energy_eV": -3.39, "lengths_Å": {"Mo167–Cl171": 4.43, "Cl171–Mo76": 2.62}, "height_of_its_Mo_above_the_undisturbed_layer's_highest_heavy_atom_Å": 1.1, "bonded_neighbours_Å": {"Mo76": "Cl171 2.62, 10 Mo at 2.64 to 3.24", "Mo167": "O168 1.68, Cl170 2.31, Cl172 2.35, Cl169 2.35", "Cl171": "Mo81 2.48, Mo80 2.59, Mo76 2.62"}, "bader_charges_e": {"Mo76": 0.14, "Mo167": 1.95, "Cl171": -0.65}, "moments_muB": {"cell": 1.87, "Mo76": 0.0, "Mo167": 1.52, "Cl171": 0.0}, "work_function_eV": 4.44, "dipole_e_Å": 0.35}], "positions_Å": {"the products on the surface": "Mo76 5.33 1.14 12.63; Mo80 3.03 3.19 12.62; Mo81 2.59 0.51 12.57; Mo167 3.15 0.60 18.86; O168 3.11 2.25 19.15; Cl169 1.61 -0.14 17.24; Cl170 2.62 -0.81 20.62; Cl171 3.62 1.58 14.57; Cl172 5.17 -0.18 17.95"}, "notes_on_the_results": {"doubts": ["Its product has a MoOCl₃ with no bond to the face or the layer. Whether that would stay wasn't calculated.", "The search moved inhibitors by up to 2.0 Å across the face, and the energies include that. No barrier to those moves was calculated, so the layer may block more than this shows."]}}], "not_searched": ["No further reaction was searched, since in the learned potential the precursor reacts freely with the face itself."], "rates": {"celsius": [250, 400, 550], "gas_pressure_Pa": 10, "log10_collisions_with_a_site_per_second": [4.2, 4.1, 4.1], "the_whole_molecule": {"vibrations": "estimated", "entropy_of_adsorption_J_per_mol_K_at_400_C_and_1_bar": -166, "desorption": {"log10_prefactor_per_second_at_400_C": 16.6, "arrhenius_activation_energy_eV_at_400_C": {"r²SCAN+rVV10": 2.86, "rev-vdW-DF2": 2.39, "optB88-vdW": 2.65}, "log10_rate_constant_per_second": {"r²SCAN+rVV10": [-11.0, -4.9, -1.0], "rev-vdW-DF2": [-6.5, -1.3, 1.9], "optB88-vdW": [-9.0, -3.3, 0.3], "spread": [4.5, 3.6, 2.9]}}, "log10_share_of_sites_taken_if_it_did_not_react": {"r²SCAN+rVV10": [0.0, 0.0, 0.0], "rev-vdW-DF2": [0.0, 0.0, 0.0], "optB88-vdW": [0.0, 0.0, 0.0], "spread": [0.0, 0.0, 0.0]}}, "reactions": [{"equation": "MoOCl₄ → MoOCl₃* + Cl*", "note": "No barrier was found on the path to its product, so its rate is an upper limit.", "vibrations": "from the clean face and estimated", "log10_chance_that_a_colliding_molecule_reacts_before_it_leaves": {"r²SCAN+rVV10": [0.0, 0.0, 0.0], "rev-vdW-DF2": [0.0, 0.0, -1.0], "optB88-vdW": [0.0, 0.0, -0.1], "spread": [0.0, 0.0, 1.0]}, "log10_rate_per_site_per_second": {"r²SCAN+rVV10": [4.2, 4.1, 4.1], "rev-vdW-DF2": [4.2, 4.1, 3.0], "optB88-vdW": [4.2, 4.1, 4.0], "spread": [0.0, 0.0, 1.1]}}]}}, "on_the_layer_with_one_molecule_missing": {"the_layer_alone": {"room_above_the_roomiest_site_Å": 4.3, "work_function_eV": 2.73, "dipole_e_Å": 1.81}, "binding": {"value": {"quantity": "adsorption energy of the whole precursor, which is negative where it binds", "eV": {"r²SCAN+rVV10": -6.62, "optB88-vdW": -6.03, "rev-vdW-DF2": -5.99}, "agreement": "The slab's 3 methods with dispersion agree on the sign, and span 0.63 eV, or 10% of r²SCAN+rVV10's value."}, "held_by": "bonding of its Mo to the face's Mo, bonding of its O to the face's Mo and bonding of its Cl to the face's Mo", "shortest_distances_Å": {"its Mo to the face's Mo": 2.56}, "height_of_its_Mo_above_the_undisturbed_layer's_highest_heavy_atom_Å": -2.7, "bader_charge_of_the_bound_molecule_e": -2.57}, "reactions": [{"sort": "scission of its Mo–Cl bond", "equation": "MoOCl₄ → MoOCl₃* + Cl*", "outcome": "DFT converged a saddle, which in the learned potential leads from the whole precursor to the products. On the way in between the inhibitors, the potential found no hump that lay above both its own top of the reaction and a level 1.1 eV under the gas.", "doubts": ["Some of these results are doubtful; see the notes after them."], "values": [{"quantity": "energy of the saddle, from the layer and the gas apart", "eV": {"r²SCAN+rVV10": -6.58, "optB88-vdW": -5.98, "rev-vdW-DF2": -5.93}, "agreement": "The slab's 3 methods with dispersion agree on the sign, and span 0.65 eV, or 10% of r²SCAN+rVV10's value."}, {"quantity": "barrier, from the bound precursor to the saddle", "eV": {"r²SCAN+rVV10": 0.04, "optB88-vdW": 0.05, "rev-vdW-DF2": 0.05}, "agreement": "The slab's 3 methods with dispersion span 0.01 eV, about a value near zero."}, {"quantity": "reaction energy with all the products on the surface, from the layer and the gas apart", "eV": {"r²SCAN+rVV10": -7.58, "optB88-vdW": -6.87, "rev-vdW-DF2": -6.85}, "agreement": "The slab's 3 methods with dispersion agree on the sign, and span 0.73 eV, or 10% of r²SCAN+rVV10's value."}], "states": [{"state": "the reaction's top", "energy_eV": -6.58, "lengths_Å": {"Mo141–Cl144": 2.8, "Mo141–Mo70": 2.6, "Cl144–Mo70": 2.53}, "height_of_its_Mo_above_the_undisturbed_layer's_highest_heavy_atom_Å": -2.7, "bonded_neighbours_Å": {"Mo70": "Cl144 2.53, 11 Mo at 2.60 to 3.16", "Mo141": "O142 1.99, Cl143 2.43, Cl145 2.51, Cl146 2.59, Cl144 2.80, Mo74 2.57, Mo70 2.60, Mo80 2.72", "Cl144": "Mo70 2.53, Mo69 2.60, Mo141 2.80, Mo67 2.96"}, "bader_charges_e": {"Mo70": 0.24, "Mo141": 1.14, "Cl144": -0.65}, "moments_muB": {"cell": 0.5, "Mo70": -0.04, "Mo141": 0.43, "Cl144": 0.01}, "work_function_eV": 3.5, "dipole_e_Å": 1.14}, {"state": "the products on the surface", "energy_eV": -7.58, "lengths_Å": {"Mo141–Cl144": 3.87, "Mo141–Mo70": 2.78, "Cl144–Mo70": 2.53}, "height_of_its_Mo_above_the_undisturbed_layer's_highest_heavy_atom_Å": -2.9, "bonded_neighbours_Å": {"Mo70": "O142 2.11, Cl144 2.53, 11 Mo at 2.70 to 3.22", "Mo141": "O142 2.14, Cl143 2.41, Cl145 2.56, Cl146 2.76, Mo74 2.48, Mo80 2.55, Mo85 2.72, Mo70 2.78", "Cl144": "Mo70 2.53, Mo69 2.58, Mo67 2.60"}, "bader_charges_e": {"Mo70": 0.48, "Mo141": 0.83, "Cl144": -0.65}, "work_function_eV": 3.42, "dipole_e_Å": 1.2}], "notes_on_the_results": {"doubts": ["Bonds that the equation doesn't show have changed in the products on the surface (Mo141–Cl146 parted), and its energy includes that."]}}, {"sort": "the reaction of a pose as DFT relaxed it", "equation": "MoOCl₄ → its products* (Mo–Cl parted)", "outcome": "A pose that the learned potential had reached from the gas, with springs keeping the precursor whole, reacted as DFT relaxed it. No barrier before that pose was searched for.", "values": [{"quantity": "reaction energy with all the products on the surface, from the layer and the gas apart", "eV": {"r²SCAN+rVV10": -7.98, "optB88-vdW": -7.3, "rev-vdW-DF2": -7.26}, "agreement": "The slab's 3 methods with dispersion agree on the sign, and span 0.72 eV, or 9% of r²SCAN+rVV10's value."}], "states": [{"state": "the products on the surface", "energy_eV": -7.98, "height_of_its_Mo_above_the_undisturbed_layer's_highest_heavy_atom_Å": -2.9, "bonded_neighbours_Å": {"Mo141": "O142 2.04, Cl144 2.36, Cl143 2.66, Mo74 2.51, Mo80 2.51, Mo70 2.82, Mo85 2.84"}, "bader_charges_e": {"Mo141": 0.81}, "work_function_eV": 3.3, "dipole_e_Å": 1.31}], "positions_Å": {"the products on the surface": "Mo67 6.18 6.53 12.58; Mo69 3.90 8.66 12.54; Mo70 3.33 5.85 12.89; Mo73 1.16 8.04 12.64; Mo74 0.78 5.42 12.56; Mo75 5.66 3.81 12.56; Mo79 -1.90 4.79 12.62; Mo80 3.01 3.17 12.60; Mo81 2.62 0.55 12.63; Mo85 0.27 2.65 12.63; Mo141 1.74 4.18 14.51; O142 -0.22 4.20 13.94; Cl143 2.97 1.86 14.90; Cl144 2.13 4.82 16.75; Cl145 5.21 5.34 14.56; Cl146 2.90 7.73 14.58"}}], "not_searched": ["No further reaction was searched, since in the learned potential the precursor reacts freely with the face itself."], "note_on_the_rates": "The bound precursor hardly leaves at these temperatures, so its metal is taken up however slowly it then reacts.", "rates": {"celsius": [250, 400, 550], "gas_pressure_Pa": 10, "log10_collisions_with_a_site_per_second": [4.2, 4.1, 4.1], "the_whole_molecule": {"vibrations": "estimated", "entropy_of_adsorption_J_per_mol_K_at_400_C_and_1_bar": -185, "desorption": {"log10_prefactor_per_second_at_400_C": 17.6, "arrhenius_activation_energy_eV_at_400_C": {"r²SCAN+rVV10": 6.49, "rev-vdW-DF2": 5.86, "optB88-vdW": 5.9}, "log10_rate_constant_per_second": {"r²SCAN+rVV10": [-45.0, -31.0, -22.2], "rev-vdW-DF2": [-38.9, -26.3, -18.3], "optB88-vdW": [-39.3, -26.6, -18.6], "spread": [6.1, 4.7, 3.9]}}, "log10_share_of_sites_taken_if_it_did_not_react": {"r²SCAN+rVV10": [0.0, 0.0, 0.0], "rev-vdW-DF2": [0.0, 0.0, 0.0], "optB88-vdW": [0.0, 0.0, 0.0], "spread": [0.0, 0.0, 0.0]}}, "reactions": [{"equation": "MoOCl₄ → MoOCl₃* + Cl*", "vibrations": "from the clean face and estimated", "over_its_transition_state_from_the_bound_molecule": {"log10_prefactor_per_second_at_400_C": 13.2, "log10_rate_constant_per_second": {"r²SCAN+rVV10": [12.3, 12.5, 12.6], "rev-vdW-DF2": [12.2, 12.4, 12.5], "optB88-vdW": [12.2, 12.4, 12.5], "spread": [0.1, 0.1, 0.1]}}, "log10_rate_per_site_per_second_if_it_were_the_only_reaction": {"r²SCAN+rVV10": [4.2, 4.1, 4.1], "rev-vdW-DF2": [4.2, 4.1, 4.0], "optB88-vdW": [4.2, 4.1, 4.0], "spread": [0.0, 0.0, 0.1]}}, {"equation": "MoOCl₄ → its products* (Mo–Cl parted)", "note": "No barrier was found on the path to its product, so its rate is an upper limit.", "vibrations": "estimated", "log10_chance_that_a_colliding_molecule_reacts_before_it_leaves": {"r²SCAN+rVV10": [0.0, 0.0, 0.0], "rev-vdW-DF2": [0.0, 0.0, 0.0], "optB88-vdW": [0.0, 0.0, 0.0], "spread": [0.0, 0.0, 0.0]}, "log10_rate_per_site_per_second_if_it_were_the_only_reaction": {"r²SCAN+rVV10": [4.2, 4.1, 4.1], "rev-vdW-DF2": [4.2, 4.1, 4.1], "optB88-vdW": [4.2, 4.1, 4.1], "spread": [0.0, 0.0, 0.0]}}]}}, "run_times": ["annealing of the layer with the learned potential PET-MAD and D3(BJ), 2 runs (140 to 166 atoms): 436 to 568 s each on 16 vCPUs (AMD EPYC).", "search for the precursor's poses on the layer with the learned potential PET-MAD and D3(BJ), 2 runs (146 to 172 atoms): 694 to 876 s each on 16 vCPUs (Intel Xeon).", "search for the precursor's reaction in the layer with the learned potential PET-MAD and D3(BJ), 2 runs (146 to 172 atoms): 1,717 to 2,580 s each on 16 vCPUs (AMD EPYC, Intel Xeon).", "r²SCAN+rVV10 relaxation of a molecule in the DFT code, with the learned potential PET-MAD choosing the steps (6 atoms): 19 s on 8 vCPUs (AMD EPYC).", "r²SCAN+rVV10 single point of a molecule in the DFT code, with a search for lower electronic states (6 atoms): 23 s on 8 vCPUs (AMD EPYC).", "r²SCAN+rVV10 relaxation, with the learned potential PET-MAD choosing the steps, 8 runs (140 to 172 atoms): 90 to 682 s each on 16 vCPUs (AMD EPYC, Intel Xeon).", "anneals by molecular dynamics, and relaxations with a learned potential, and not DFT, 3 runs (146 to 172 atoms): 142 to 147 s each on one shared H100.", "r²SCAN+rVV10 single point, with a search for lower electronic states, 8 runs (140 to 172 atoms): 1,279 to 6,776 s each on 16 vCPUs (AMD EPYC, Intel Xeon).", "r²SCAN+rVV10 relaxation, with the learned potential PET-MAD choosing the steps, 2 runs (172 atoms): 758 to 857 s each on 32 vCPUs (AMD EPYC).", "r²SCAN+rVV10 single point, with a search for lower electronic states, 2 runs (172 atoms): 716 to 1,717 s each on 32 vCPUs (AMD EPYC, Intel Xeon).", "rev-vdW-DF2 single point, with a search for lower electronic states, 4 runs (140 to 166 atoms): 454 to 920 s each on 16 vCPUs (AMD EPYC).", "optB88-vdW single point, with a search for lower electronic states, 4 runs (140 to 166 atoms): 473 to 1,217 s each on 16 vCPUs (AMD EPYC, Intel Xeon).", "rev-vdW-DF2 single point of a molecule in the DFT code, with a search for lower electronic states (6 atoms): 56 s on 8 vCPUs (Intel Xeon).", "optB88-vdW single point of a molecule in the DFT code, with a search for lower electronic states (6 atoms): 19 s on 8 vCPUs (AMD EPYC).", "rev-vdW-DF2 single point, with a search for lower electronic states, 4 runs (146 to 172 atoms): 231 to 523 s each on 32 vCPUs (AMD EPYC, Intel Xeon).", "optB88-vdW single point, with a search for lower electronic states, 4 runs (146 to 172 atoms): 249 to 982 s each on 32 vCPUs (AMD EPYC, Intel Xeon).", "r²SCAN+rVV10 search for a saddle in the DFT code, with the learned potential PET-MAD choosing the steps (146 atoms): 644 s on 16 vCPUs (AMD EPYC)."]}